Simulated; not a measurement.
{"formula": "Pb2MnV2O8(OH)", "space_group": "P2_1/m", "property": "magnetic ordering temperature, exchange couplings and magnons", "method": {"name": "r²SCAN+U (U = 1.7 eV on Mn and 1 eV on V) fit to collinear orders' energies, with a classical Monte Carlo", "program": "The DFT code and UppASD 6.0.2", "known_error": "On oxides and fluorides with a U it was mostly too low, and came within a quarter of the measured ordering temperature for 7 of 9 in our first test but only 1 of 11 in a second, where it gave 0.1 to 2 times the measured one, and it was far too high for a ferromagnetic iodide."}, "notes": ["These values belong to the calculated collinear order, which may well not be the real one, and another order would have others.", "The couplings are from the energies of collinear orders, with the relaxed crystal held. 13 runs were made, in cells of up to 60 atoms. The k-meshes have 12 to 24 points.", "The Curie–Weiss temperature is much rougher than an ordering temperature, and can have the wrong sign where couplings compete.", "A coupling's neighbours are the number of such pairs that an atom of its first site has, on average.", "With the same couplings, quantum spins S would have mean-field and Curie–Weiss temperatures (S + 1)/S times as large as these classical ones.", "With a U the couplings and magnons may still be too strong. Classical spins order too low, which can hide that in the temperature.", "The values leave out spin–orbit coupling.", "The remaining notes are on the crystal's structure and ground state.", "In our tests on oxides, the gap in r²SCAN with a U missed measured ones by 0.5 eV on average, and was about as often too wide as too narrow.", "r²SCAN+U can choose the wrong magnetic order, or give one to a crystal that really has none."], "caution": "Some of these results are doubtful; see the notes after them.", "structure": {"cell": {"a": 7.692, "b": 6.221, "c": 8.684, "beta": 110.64}, "sites": [["Pb", "2e", 0.2791, 0.25, 0.7498], ["Pb", "2e", 0.6646, 0.25, 0.577], ["Mn", "2a", 0, 0, 0], ["V", "2e", 0.0357, 0.25, 0.3356], ["V", "2e", 0.4488, 0.25, 0.1736], ["O", "2e", 0.2123, 0.25, 0.0661], ["O", "2e", 0.263, 0.25, 0.4536], ["O", "2e", 0.5523, 0.25, 0.0321], ["O", "2e", 0.8348, 0.25, 0.9248], ["O", "2e", 0.916, 0.25, 0.4622], ["O", "4f", 0.0187, 0.5178, 0.7872], ["O", "4f", 0.4835, 0.5289, 0.6984], ["H", "2e", 0.7349, 0.25, 0.9731]], "relaxed_in": "r²SCAN+U (U = 1.7 eV on Mn and 1 eV on V)", "starting_structure": "a measured one from the Crystallography Open Database"}, "values": {"curie_temperature_K": null, "mean_field_temperature_K": 108, "curie_weiss_temperature_K": 108, "model_keeps_the_order": true, "magnon_bandwidth_meV": 28, "mean_spins_with_what_they_induce_μB": {"Mn": 4.0}, "chief_couplings": [{"pair": "Mn–Mn", "distance_Å": 3.11, "neighbours": 2, "J_meV": 14.0}]}, "ground_state": {"method": "r²SCAN+U", "program": "dft", "energy_above_hull_meV_per_atom": 0, "magnetic_order": "ferromagnetic", "kind_of_order_is_decided_in_this_method": false}, "notes_on_the_results": {"notes": ["They are fitted to E = −Σ J e·e over pairs of unit vectors, so a positive J favours parallel spins. There are 4 couplings, out to 8.7 Å, which take in those of longer bonds. Of the couplings, 3 are too small to tell from none, and taken as none. The fit misses the energies by 0.06 meV per spin, where those energies span 28 meV per spin.", "All of one atom's couplings add up to: Mn +28.0 meV.", "In the model this order is stable against every small turn, so no spiral, canting or other order lies lower.", "In a classical Monte Carlo (UppASD) it orders at 3.4 K, against 108 K in mean field. Its couplings of over a twentieth of the strongest join the spins only into chains. The Monte Carlo's figure then rests on what little holds the order together, and on the shape of the sample that was simulated, so it isn't given as a value. Whether and where the real crystal orders would also depend on quantum fluctuations and on the anisotropy, which is left out.", "The magnons are from linear spin-wave theory without anisotropy, and some spins twist almost freely, at least in one direction, so no stiffness is given for the long waves.", "The remaining notes are on the crystal's structure and ground state.", "The magnetic order is undecided, since the lowest states are too close to rank with confidence."]}, "run_times": {"this_property": ["r²SCAN+U single point, 13 runs (spin-polarised): from 14 s (30 atoms, 24 k-points) to 56 s (60 atoms, 18 k-points) on 16 vCPUs (AMD EPYC), summing to 5.8 min.", "UppASD, classical Heisenberg Monte Carlo temperature scan with the model's ground state and spin waves (2 spins and 2 couplings per cell, supercells of some thousands of spins): 26 s on 16 vCPUs (AMD EPYC).", "Together these used 1.7 vCPU-hours."]}}